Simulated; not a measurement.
{"material": "amorphous As₃₉Se₄₈Te₁₃", "nominal_atomic_percent": {"As": 39.0, "Se": 48.0, "Te": 13.0}, "how_its_cells_were_made": "A learned potential (a NEP) cooled 6 melts of about 100 atoms (starting temperature 1200 K) at 0.7 K/ps, under 0.3 GPa, and another, PET-MAD, annealed them. VASP, in r²SCAN+rVV10 without spin, then relaxed each glass's atoms and volume at 0 K. The melts were cooled under a load, which was chosen to bring six trial glasses near their measured densities. So fast a quench leaves more disorder than a real glass has, and the composition may really crystallise or unmix.", "cells": 6, "density": {"method": "The volume that VASP's r²SCAN+rVV10 gave after the learned potential's quench.", "known_error": "It was about 4% under the measured density in 32 chalcogenide glasses and films.", "g_per_cm3": 4.66}, "thermal_conductivity": {"method": "Calculated by the harmonic theory of Allen and Feldman, in r²SCAN+rVV10 without spin, by our plane-wave PAW DFT code. That relaxed each cell's atoms again at its volume, to 0.003 eV/Å, and found its force constants by perturbation theory, at 300 eV and Γ. They were interpolated to 4×4×4 wavevectors, with the long-ranged forces of the Born charges. A mode's diffusivity sums its couplings to the others by the heat flux, and we gave that sum's delta function a Gaussian's standard deviation of 0.35 to 0.37 meV, which is four spacings of the lower half of the modes. The modes have Bose–Einstein statistics, and the structure is frozen at every temperature. Anharmonicity, the long free paths of sound waves, any electrons' heat and a film's interfaces are left out.", "known_error": "It usually reads low, and it failed its check on changes. For about 35 chalcogenide glasses and films at room temperature, it gave a median of about 0.75 of the measured value, and 0.6 to 1.15 for eight in ten. Most bulk selenides read about 0.7, as did Ge₂Sb₂Te₅, the best-measured film, while one laboratory's films and two Te-rich glasses mostly read high. It followed the changes among bulk Ge–Ga–Se glasses, but among like tellurides it did worse than assuming none. Other temperatures are unchecked, and many such glasses soften or crystallise below 600 K.", "numerical_tests": "In tests on about ten chalcogenide cells, another k-point moved the value at 300 K by up to 4%, and the recommended 500 eV by about 1% at most. Leaving out the Born charges' forces lowered it by 2 to 6%. VASP's force constants, with our own sum, gave 7% more in one cell. Twice the atoms moved GeSe₂'s by −1 ± 3%.", "cautions": ["Some of these results are doubtful; see the notes after them."], "at_300_k_w_per_m_k": 0.142, "its_standard_error_over_the_cells": 0.002, "by_cell_at_300_k_w_per_m_k": {"1": 0.133, "2": 0.144, "3": 0.141, "4": 0.139, "5": 0.144, "6": 0.15}, "thermal_diffusivity_at_300_k_mm2_per_s": 0.107, "by_temperature_w_per_m_k": {"100 K": 0.129, "150 K": 0.136, "200 K": 0.139, "250 K": 0.141, "300 K": 0.142, "400 K": 0.143, "500 K": 0.143, "600 K": 0.143}, "notes_on_the_results": {"cautions": ["In cell 5, some interpolated modes away from Γ are imaginary, and are left out."]}}, "minimum_thermal_conductivity": {"method": "Cahill and Pohl's formula, for comparison, with the speeds of sound from Voigt's averages of VASP's r²SCAN+rVV10 elastic constants. For those a learned potential proposed how the ions follow a strain.", "known_error": "It reads high. For about 35 chalcogenides, the value at 300 K was a median 1.3 times the measured one, and 1.1 to 2.1 for eight in ten. Such cells' Young's moduli average about 14% under the measured ones, so the speeds are probably a little low.", "longitudinal_and_transverse_speeds_km_per_s": [2.17, 1.14], "at_300_k_w_per_m_k": 0.25, "at_high_temperature_w_per_m_k": 0.26}, "thermodynamics": {"method": "Our harmonic sums over the same r²SCAN+rVV10 modes of our DFT code, at constant volume.", "known_error": "They weren't checked against measurements. They leave out anharmonicity, expansion, the glass transition and the configurational entropy.", "heat_capacity_j_per_g_k": {"100 K": 0.215, "150 K": 0.252, "200 K": 0.27, "250 K": 0.279, "300 K": 0.285, "400 K": 0.29, "500 K": 0.293, "600 K": 0.294}, "vibrational_entropy_at_300_k_j_per_k_and_mole_of_atoms": 43.3, "zero_point_energy_mev_per_atom": 24.7}, "vibrations": {"method": "Our sums over the same harmonic r²SCAN+rVV10 modes and Allen–Feldman diffusivities of our DFT code, with the cells pooled. A participation ratio is 1 where all atoms share a mode's energy equally.", "known_error": "They weren't checked against measurements. In four cells of various glasses, VASP's wavenumbers agreed within about 5 cm⁻¹ (root mean square). So small a cell describes the lowest band poorly, and overstates a localised mode's participation ratio.", "columns": ["per cent of the modes", "their mean diffusivity in mm²/s", "per cent of the conductivity at 300 K", "their mean participation ratio at Γ", "per cent of the infrared intensity at Γ, by the Born charges of every cell"], "by_wavenumber_per_cm": {"0 to 20": [3.4, 0.417, 13.7, 0.4, 0.4], "20 to 40": [10.4, 0.264, 26.8, 0.46, 1.3], "40 to 60": [11.8, 0.184, 21.1, 0.46, 2.2], "60 to 80": [11.0, 0.132, 14.1, 0.43, 3.7], "80 to 100": [9.8, 0.092, 8.7, 0.39, 3.3], "100 to 120": [7.8, 0.063, 4.7, 0.31, 3.2], "120 to 140": [4.5, 0.027, 1.1, 0.18, 2.1], "140 to 160": [2.6, 0.008, 0.2, 0.08, 2.4], "160 to 180": [2.1, 0.012, 0.2, 0.06, 8.1], "180 to 200": [4.5, 0.025, 1.0, 0.11, 16.0], "200 to 220": [7.9, 0.038, 2.7, 0.17, 26.2], "220 to 240": [9.9, 0.033, 2.9, 0.22, 16.0], "240 to 260": [8.9, 0.026, 2.0, 0.19, 9.8], "260 to 280": [5.2, 0.015, 0.7, 0.1, 4.6], "280 to 300": [0.2, 0.001, 0.0, 0.04, 0.3], "300 to 320": [0.1, 0.0, 0.0, 0.03, 0.2], "320 to 340": [0.1, 0.001, 0.0, 0.02, 0.3]}}, "dielectric_response": {"method": "Perturbation theory in r²SCAN+rVV10 by our DFT code, on one shifted k-point, with the ions' part from the harmonic modes at Γ. One soft mode can dominate that part in a cell, so these are medians over every cell.", "known_error": "These weren't checked against measurements, and defect levels in a quenched cell's gap can inflate them. In 99 chalcogenide cells the electronic constant was a median 6% above that of a method in VASP, and the static one 9%. In cells 2, 3, 5 and 6, the program warned that the k-points may be too few for this response.", "electronic_dielectric_constant": 9.87, "static_dielectric_constant": 14.6, "mean_born_charges_e": {"As": 1.59, "Se": -1.26, "Te": -0.17}}, "run_times": ["r²SCAN+rVV10 relaxation, perturbation theory with a field and Allen–Feldman sums in our DFT code, 6 runs (98 to 102 atoms): 1,058 to 1,441 s each on 16 vCPUs (AMD EPYC)."]}